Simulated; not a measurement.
{"formula": "Ag3P11", "space_group": "Cm", "property": "point defect", "of": {"defect": "P vacancy", "site": ["P", "4b", 0.3333, 0.2775, 0.2676]}, "method": {"name": "HSE06 supercell at one k-point, with the atoms held where r²SCAN left them after a search in PBEsol, and corrected for its size", "program": "VASP 6.6.1, with our DFT code for the band gap and the permittivities, and pydefect 0.10.1 for the correction"}, "notes": ["Only the nearest neighbours are listed, so longer bonds may be left out."], "caution": "Some of these results are doubtful; see the notes after them.", "values": {"host_band_gap_eV": 1.45, "stable_charges": [1, -1], "further_charges_may_be_stable": true, "transition_levels": [{"charges": "+1/-1", "above_valence_band_eV": 0.92, "below_conduction_band_eV": 0.52}]}, "structure": {"cell": {"a": 13.049, "b": 7.587, "c": 6.637, "beta": 118.92}, "sites": [["Ag", "2a", 0, 0, 0], ["Ag", "2a", 0.2921, 0, 0.0269], ["Ag", "2a", 0.589, 0, 0.7982], ["P", "2a", 0.0832, 0, 0.7245], ["P", "2a", 0.4917, 0, 0.0485], ["P", "2a", 0.8104, 0, 0.0399], ["P", "4b", 0.0209, 0.2443, 0.5272], ["P", "4b", 0.0802, 0.2713, 0.2622], ["P", "4b", 0.2627, 0.3507, 0.498], ["P", "4b", 0.3333, 0.2775, 0.2676]], "relaxed_in": "r²SCAN", "starting_structure": "a measured one from the Crystallography Open Database"}, "ground_state": {"method": "r²SCAN", "program": "our DFT code", "energy_above_hull_meV_per_atom": 0, "magnetic_order": "none"}, "notes_on_the_results": {"notes": ["Charges from +3 to −1 were calculated, in a supercell of 56 atoms whose images lie 10.1 Å apart. There, at one mean-value k-point, away from Γ, VASP relaxed 17 defect structures with PBEsol, and then, with r²SCAN, the best at each charge that the defect held. A relaxation stops, often at its first step in the second functional, once it is predicted to gain under 4 meV more in the first or 8 meV in the second, and that gain is counted. One that runs out of steps may have up to 50 meV left. The size correction (after Kumagai and Oba) uses a static permittivity of 10.5 to 11.4 by axis. Of three sites it is on the one that is lowest at a charge of +1, by 0.03 and 0.77 eV in PBEsol. Its other charges were started only there, and on another site its levels may differ. Of the seven sites that P has, only three were calculated.", "VASP then ran HSE06 on three of the defect's structures and on the perfect cell, with the atoms held. Those are the states that were stable in r²SCAN or might become so, and the hybrid hasn't tested any other charge. The valence-band top is the perfect cell's highest level, moved by r²SCAN's step from its k-point to the true top, and the gap of 1.4 eV is HSE06's by our DFT code.", "As the Fermi level rises through the gap, the defect's charge seems to go from +1 to −1. (+1/−1) lies 0.92 eV above the valence-band top and 0.52 eV below the conduction-band bottom. It takes more than one electron at once (negative U), and there the charge 0 lies 0.20 eV higher.", "Counting from the valence-band top, the study from r²SCAN's energies, in the same gap, has (+1/−1) at 0.86 eV.", "At a charge of +1, one P atom nearby moves 1.7 Å, to lie between two empty sites, and then has 3 P at 2.22 to 2.31 Å. At a charge of −1, its 3 nearest P (at first 2.19 to 2.22 Å away) move by 0.2 to 0.6 Å inwards, and its nearest Ag (at first 2.54 Å away) moves about 0.5 Å outwards, and two P have formed a bond of 2.27 Å.", "The study in r²SCAN has these doubts, which the hybrid hasn't tested. A separate search, for the crystal's neutral vacancies, which our DFT code relaxed from a learned potential's guesses, found this defect lower, with a formation energy at the valence-band top of 1.16 eV at a charge of 0, though perhaps on another site. So a stable charge or a level may be missing or wrong here.", "The remaining notes are on the crystal's structure and ground state.", "At its size, the gap in r²SCAN is typically 20 to 40% too narrow, by our tests, and can be under half the real one."], "on_the_method": {"known_error": "This sort of defect wasn't checked systematically, but donors' levels deeper than 0.1 eV were 0.3 eV from measured ones on average, and anion vacancies' 0.5 eV."}}, "run_times": {"this_property": ["Our DFT code, r²SCAN single point (14 atoms, 30 k-points): 5 s on 4 vCPUs (AMD EPYC).", "Our DFT code, HSE06 single point with band energies (14 atoms, 48 k-points, bands at 2 k-points): 5.2 min on 16 vCPUs (Intel Xeon).", "Our DFT code, r²SCAN single point with band energies (14 atoms, 75 k-points, bands at 4 k-points): 10 s on 4 vCPUs (AMD EPYC).", "Our DFT code, r²SCAN DFPT Γ-point phonons, permittivity and Born charges with their ground state (14 atoms, 75 k-points, further k-points of its own for the field's response): 99 s on 16 vCPUs (AMD EPYC).", "pydefect, finite-size charge corrections, 18 runs: 2 to 5 s each on 4 vCPUs, summing to 47 s.", "Its runs, timed or not, include those on the perfect crystal, and the semilocal search for the defect's structures."]}}